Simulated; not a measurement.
{"material": "P6₃/m LaBr₃(10-10) on Pnma GeSe(100)", "family": "junctions of semiconductors and insulators", "design": {"substrate": "GeSe", "film": "LaBr3", "fit": 1}, "method": "One abrupt interface between two stoichiometric slabs in vacuum, at 0 K, with the film strained to the substrate. Indices are on the axes of each space group's standard setting. Each crystal was relaxed beforehand in r²SCAN+rVV10 in VASP. The learned potential PET-MAD ranked its faces and endings, and with D3 chose the arrangement, and but for magnetic metals and some other magnets set the film's thinning and inner displacements and each slab's far face, which DFT holds as they are. r²SCAN+rVV10 in our DFT code (PAW, 480 eV, dipole correction) relaxed up to 6 Å on each side of the interface, and the same atoms of each slab alone, for up to three pairs of endings. The values are those of the pair with the highest work of separation less the cost of its two cuts, which is the potential's less what the bare slabs gain in DFT. Band edges are those of the unstrained bulk crystals in HSE06, plus any spin–orbit shift from r²SCAN in VASP, lined up by the atoms' potentials in each slab's middle, and followed to the interface along any field there.", "check_against_measurements": {"summary": "The valence offsets were compared with published measurements on 103 pairs, whatever face was measured, and the conduction offsets on 40, many of them derived from measured gaps. They were 0.91 and 0.93 eV off (root mean square). Half of the valence offsets were within 0.38 eV, but 19 missed by over 1 eV, and the worst by 3.9 eV. Sorted afterwards, those with a face that is said to be made neutral by a partly filled plane, or with a warning of a field, did no better than predicting no change, and those with a gap of over 6 eV were about 1.2 eV off. The work and the dipole are unchecked. About a fifth of the library was added after this comparison: most of its magnets, ordered alloys and semimetals, every crystal of over 24 atoms, and those with Pr, Nd or a noble gas.", "properties": {"valence offset": {"bar": "missed, with a mean error in a change of 0.92 eV, against a bar of 0.35 and 1.76 for predicting no change", "least_change_taken_as_resolved": "0.95 eV"}, "conduction offset": {"bar": "missed, with a mean error in a change of 0.70 eV, against a bar of 0.35 and 1.42 for predicting no change", "least_change_taken_as_resolved": "0.95 eV"}}}, "warnings": ["Nothing tests how far the two crystals would react in time, or whether this interface could be grown. Other faces, endings or oxygen contents can give very different values."], "caution": "Some of these results are doubtful; see the notes after them.", "substrate": {"formula": "GeSe", "space_group": "Pnma", "lattice_lengths_A": [10.904, 3.785, 4.571], "face": "(100)", "cells_in_the_ending": 1, "outer_planes_before_relaxing": "GeSe, GeSe at 2.6 Å", "on_the_relaxed_bare_face": "each element's outermost atom lies at a depth of 0.0 Å for Ge and 0.2 Å for Se", "hse06_gap_eV": 1.33, "r2scan_rvv10_gap_without_spin_orbit_coupling_eV": 1.04, "spin_orbit_coupling_included": true, "bare_ionisation_energy_eV": 4.97, "bare_electron_affinity_eV": 3.64}, "film": {"formula": "LaBr3", "space_group": "P6_3/m", "lattice_lengths_A": [7.973, 7.973, 4.515], "face": "(10-10)", "cells_in_the_ending": 1, "outer_planes_before_relaxing": "Br, LaBr at 1.6 Å, Br at 2.1 Å", "on_the_relaxed_bare_face": "each element's outermost atom lies at a depth of 0.0 Å for Br and 1.8 Å for La", "note": "The lattice lengths are the unstrained crystal's, and the bare levels the strained film's.", "hse06_gap_eV": 4.4, "r2scan_rvv10_gap_without_spin_orbit_coupling_eV": 3.61, "spin_orbit_coupling_included": true, "bare_ionisation_energy_eV": 7.66, "bare_electron_affinity_eV": 3.26}, "fit": "2 cells of LaBr₃(10-10) on 4 of GeSe(100), with [1-213] along [021], in 69.2 Å² and 128 atoms; the film is strained by +0.0% and −3.8% in the plane and +2.5% along its normal", "values": {"valence_offset_eV": -2.81, "conduction_offset_eV": 0.26, "work_of_separation_J_per_m2": 0.18, "shortest_distance_across_A": 3.24, "interface_dipole_eV": -0.12, "alignment": "straddling (type I), with the lower conduction edge in GeSe and the higher valence edge in GeSe"}, "standard_errors": {}, "definitions": {"valence_offset_eV": "The film's valence edge less the substrate's.", "conduction_offset_eV": "The film's conduction edge less the substrate's.", "work_of_separation_J_per_m2": "The energy to part the interface into two relaxed slabs, with the film still strained.", "shortest_distance_across_A": "The shortest distance between an atom of the substrate and one of the film.", "interface_dipole_eV": "How far joining raises the film's levels against the substrate's, from where a common vacuum level puts them."}, "search": ["the learned potential PET-MAD, with D3's dispersion, relaxed 32 placings, and has a work of separation of 0.23 J/m² for this one", "GeSe ends, before relaxing and in one cell of its face, in GeSe, GeSe at 2.6 Å", "LaBr₃ ends, before relaxing and in one cell of its face, in Br, LaBr at 1.6 Å, Br at 2.1 Å"], "other_endings": [], "bonding": "shortest distance across 3.24 Å (Br–Ge, the film's atom first); contacts within 1.17 times their covalent radii and 0.7 Å of both atoms' shortest: none", "structure": {"cell_A": [[7.571, 4.571, 0.0], [-7.571, 4.571, 0.0], [0.0, 0.0, 61.44]], "symbols": "Ge Se Se Ge Ge Se Se Ge Ge Se Se Ge Ge Se Se Ge Ge Se Se Ge Ge Se Se Ge Ge Se Se Ge Ge Se Se Ge Ge Se Se Ge Ge Se Se Ge Ge Se Se Ge Ge Se Se Ge Ge Se Se Ge Ge Se Se Ge Ge Se Se Ge Ge Se Se Ge Ge Se Se Ge Ge Se Se Ge Ge Se Se Ge Ge Se Se Ge Br Br La Br Br La Br Br Br Br La Br Br La Br Br Br Br La Br Br La Br Br Br Br La Br Br La Br Br Br Br La Br Br La Br Br Br Br La Br Br La Br Br", "substrate_atoms": 80, "positions_from_the_learned_potential_A": [[-0.95, 7.39, 6.88], [4.73, 4.54, 7.1], [-0.95, 6.83, 9.36], [-2.84, 5.12, 9.57], [6.62, 4.04, 12.4], [-2.84, 6.91, 12.67], [-0.95, 4.62, 14.9], [-2.84, 6.33, 15.17], [-0.95, 7.39, 17.85], [4.73, 4.52, 18.12], [-0.95, 6.81, 20.35], [-2.84, 5.1, 20.62], [6.62, 4.04, 23.31], [-2.84, 6.91, 23.57], [-0.95, 4.62, 25.8], [-2.84, 6.33, 26.07], [-0.9, 7.42, 28.92], [4.79, 4.58, 29.16], [-0.88, 6.87, 31.4], [-2.77, 5.12, 31.61], [2.83, 2.82, 6.88], [0.94, 4.54, 7.1], [2.84, 2.26, 9.36], [-6.63, 5.12, 9.57], [2.84, 4.04, 12.4], [0.95, 2.34, 12.67], [-4.73, 4.62, 14.9], [0.95, 1.75, 15.17], [2.84, 2.82, 17.85], [0.95, 4.52, 18.12], [2.84, 2.23, 20.35], [-6.62, 5.1, 20.62], [2.84, 4.04, 23.31], [0.95, 2.34, 23.57], [-4.73, 4.62, 25.8], [0.95, 1.75, 26.07], [2.91, 2.85, 28.96], [1.02, 4.57, 29.16], [2.9, 2.24, 31.42], [-6.56, 5.06, 31.49], [2.83, 7.39, 6.88], [-6.63, 4.54, 7.1], [2.84, 6.83, 9.36], [0.94, 5.12, 9.57], [-4.73, 4.04, 12.4], [0.95, 6.91, 12.67], [2.84, 4.62, 14.9], [0.95, 6.33, 15.17], [2.84, 7.39, 17.85], [-6.62, 4.52, 18.12], [2.84, 6.81, 20.35], [0.95, 5.1, 20.62], [-4.73, 4.04, 23.31], [0.95, 6.91, 23.57], [2.84, 4.62, 25.8], [0.95, 6.33, 26.07], [-4.66, 2.84, 28.9], [-6.56, 4.55, 28.98], [2.88, 6.89, 31.4], [1.0, 5.15, 31.64], [-0.95, 2.82, 6.88], [-2.84, 4.54, 7.1], [-0.95, 2.26, 9.36], [4.73, 5.12, 9.57], [-0.95, 4.04, 12.4], [-2.84, 2.34, 12.67], [6.62, 4.62, 14.9], [-2.84, 1.75, 15.17], [-0.95, 2.82, 17.85], [-2.84, 4.52, 18.12], [-0.95, 2.23, 20.35], [4.73, 5.1, 20.62], [-0.95, 4.04, 23.31], [-2.84, 2.34, 23.57], [6.62, 4.62, 25.8], [-2.84, 1.75, 26.07], [-0.87, 2.85, 28.92], [-2.77, 4.56, 29.12], [-0.86, 2.27, 31.38], [4.79, 5.18, 31.65], [-3.52, 5.58, 54.56], [5.55, 3.73, 53.03], [2.62, 2.98, 52.74], [-6.42, 4.89, 52.38], [-3.43, 5.72, 50.74], [-4.92, 3.03, 50.4], [3.51, 4.64, 50.18], [-6.19, 5.25, 48.67], [5.79, 4.2, 47.47], [-3.91, 4.82, 45.95], [-3.05, 1.86, 45.74], [3.03, 3.73, 45.32], [6.03, 4.57, 43.73], [-3.03, 6.44, 43.32], [1.61, 1.2, 43.11], [3.27, 4.1, 41.59], [-3.68, 5.34, 40.39], [5.55, 3.67, 38.88], [2.62, 2.99, 38.7], [-6.44, 4.86, 38.35], [-3.44, 5.69, 36.69], [-4.92, 3.03, 36.38], [3.49, 4.58, 36.01], [-6.3, 5.13, 34.63], [0.26, 3.29, 54.56], [1.76, 6.01, 53.03], [-1.17, 5.27, 52.74], [-2.63, 2.61, 52.38], [0.36, 3.44, 50.74], [-1.14, 0.74, 50.4], [-0.27, 6.92, 50.18], [-2.41, 2.96, 48.67], [2.0, 6.48, 47.47], [-0.13, 2.53, 45.95], [-6.83, 4.14, 45.74], [-0.76, 6.02, 45.32], [2.25, 6.85, 43.73], [0.75, 4.16, 43.32], [-2.17, 3.49, 43.11], [-0.51, 6.39, 41.59], [0.11, 3.06, 40.39], [1.76, 5.95, 38.88], [-1.16, 5.28, 38.7], [-2.67, 2.57, 38.35], [0.32, 3.42, 36.7], [-1.15, 0.76, 36.4], [-0.28, 6.89, 35.99], [-2.54, 2.75, 34.57]], "relaxed_positions_A": [[-0.95, 7.39, 6.88], [4.73, 4.54, 7.1], [-0.95, 6.83, 9.36], [-2.84, 5.12, 9.57], [6.62, 4.04, 12.4], [-2.84, 6.91, 12.67], [-0.95, 4.62, 14.9], [-2.84, 6.33, 15.17], [-0.95, 7.39, 17.85], [4.73, 4.52, 18.12], [-0.95, 6.81, 20.35], [-2.84, 5.1, 20.62], [6.62, 4.04, 23.31], [-2.84, 6.91, 23.57], [-0.95, 4.62, 25.8], [-2.84, 6.33, 26.07], [-0.93, 7.4, 28.87], [4.76, 4.56, 29.1], [-0.91, 6.85, 31.38], [-2.8, 5.11, 31.54], [2.83, 2.82, 6.88], [0.94, 4.54, 7.1], [2.84, 2.26, 9.36], [-6.63, 5.12, 9.57], [2.84, 4.04, 12.4], [0.95, 2.34, 12.67], [-4.73, 4.62, 14.9], [0.95, 1.75, 15.17], [2.84, 2.82, 17.85], [0.95, 4.52, 18.12], [2.84, 2.23, 20.35], [-6.62, 5.1, 20.62], [2.84, 4.04, 23.31], [0.95, 2.34, 23.57], [-4.73, 4.62, 25.8], [0.95, 1.75, 26.07], [2.87, 2.84, 28.89], [0.98, 4.56, 29.11], [2.87, 2.23, 31.37], [-6.59, 5.05, 31.41], [2.83, 7.39, 6.88], [-6.63, 4.54, 7.1], [2.84, 6.83, 9.36], [0.94, 5.12, 9.57], [-4.73, 4.04, 12.4], [0.95, 6.91, 12.67], [2.84, 4.62, 14.9], [0.95, 6.33, 15.17], [2.84, 7.39, 17.85], [-6.62, 4.52, 18.12], [2.84, 6.81, 20.35], [0.95, 5.1, 20.62], [-4.73, 4.04, 23.31], [0.95, 6.91, 23.57], [2.84, 4.62, 25.8], [0.95, 6.33, 26.07], [-4.68, 2.83, 28.85], [-6.59, 4.54, 28.93], [2.86, 6.87, 31.38], [0.98, 5.14, 31.59], [-0.95, 2.82, 6.88], [-2.84, 4.54, 7.1], [-0.95, 2.26, 9.36], [4.73, 5.12, 9.57], [-0.95, 4.04, 12.4], [-2.84, 2.34, 12.67], [6.62, 4.62, 14.9], [-2.84, 1.75, 15.17], [-0.95, 2.82, 17.85], [-2.84, 4.52, 18.12], [-0.95, 2.23, 20.35], [4.73, 5.1, 20.62], [-0.95, 4.04, 23.31], [-2.84, 2.34, 23.57], [6.62, 4.62, 25.8], [-2.84, 1.75, 26.07], [-0.9, 2.84, 28.85], [-2.8, 4.55, 29.06], [-0.89, 2.25, 31.33], [4.77, 5.15, 31.57], [-3.52, 5.59, 54.57], [5.55, 3.74, 53.04], [2.62, 3.0, 52.75], [-6.41, 4.91, 52.39], [-3.42, 5.74, 50.75], [-4.92, 3.04, 50.41], [3.52, 4.65, 50.19], [-6.19, 5.26, 48.68], [5.79, 4.21, 47.48], [-3.91, 4.83, 45.97], [-3.04, 1.87, 45.75], [3.03, 3.75, 45.34], [6.04, 4.58, 43.74], [-3.03, 6.46, 43.34], [1.62, 1.22, 43.12], [3.28, 4.12, 41.6], [-3.67, 5.35, 40.4], [5.55, 3.67, 38.9], [2.62, 2.99, 38.66], [-6.44, 4.86, 38.37], [-3.44, 5.7, 36.68], [-4.92, 3.03, 36.37], [3.49, 4.58, 36.0], [-6.3, 5.1, 34.63], [0.27, 3.31, 54.57], [1.77, 6.03, 53.04], [-1.17, 5.28, 52.75], [-2.63, 2.62, 52.39], [0.36, 3.45, 50.75], [-1.13, 0.75, 50.41], [-0.27, 6.94, 50.19], [-2.4, 2.98, 48.68], [2.01, 6.5, 47.48], [-0.12, 2.55, 45.97], [-6.83, 4.16, 45.75], [-0.76, 6.03, 45.34], [2.25, 6.87, 43.74], [0.76, 4.17, 43.34], [-2.17, 3.5, 43.12], [-0.51, 6.4, 41.6], [0.11, 3.07, 40.4], [1.76, 5.96, 38.9], [-1.16, 5.28, 38.67], [-2.66, 2.58, 38.37], [0.32, 3.43, 36.69], [-1.14, 0.75, 36.38], [-0.28, 6.88, 35.99], [-2.53, 2.77, 34.59]], "largest_force_eV_per_A": 0.032}, "notes_on_the_results": {"warnings": ["The calculated cell of GeSe differs in shape from its measured one by over 5%, so the fit and the strains may not be the real crystal's."]}, "run_times": ["structure search with the learned potential PET-MAD and D3 (128 atoms): 251 s on 16 vCPUs (AMD EPYC).", "r²SCAN+rVV10 potentials and edges of a bulk crystal in our DFT code, 2 runs (8 atoms): 7 to 8 s each on 16 vCPUs (AMD EPYC).", "HSE06 band edges of a bulk crystal in our DFT code, 2 runs (8 atoms): 10 s each on 16 vCPUs (AMD EPYC).", "r²SCAN+rVV10 relaxation of a slab in our DFT code, 3 runs (48 to 128 atoms): 29 to 393 s each on 16 vCPUs (AMD EPYC, Intel Xeon).", "r²SCAN+rVV10 single point of a slab in our DFT code, 3 runs (48 to 128 atoms): 30 to 222 s each on 16 vCPUs (AMD EPYC)."]}